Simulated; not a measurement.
{"formula": "La2CeN3", "space_group": "C2/c", "property": "electric field gradients and quadrupole couplings", "method": {"name": "r²SCAN", "program": "dft", "known_error": "In our tests on 74 crystals, none a known magnet or with a U, 83 quadrupole couplings lay typically 10% from the measured ones, but small ones can be far off, and in four salts with nearly degenerate d orbitals Fe's Mössbauer splittings were mostly 1.6 to 3 times too large."}, "notes": ["The gradients are for atoms at rest. Vzz is the tensor's principal value of largest size. A coupling is the size of eQVzz/h, for the isotope's tabulated quadrupole moment Q (Stone, IAEA, INDC(NDS)-0833, 2021). A site's number counts its element's sites in the structure's order.", "Spin–orbit coupling is left out, which can move the gradients at and beside Ce. In our tests it moved some heavy elements' by next to nothing, and Bi's in Bi₂Se₃ by over half.", "The gradients are those of the magnetic state, whose order, uneven filling of the orbitals or slight distortion can give a site a gradient or an asymmetry that the structure's symmetry forbids. Where it makes a site's atoms differ, the largest is given. An NQR line leaves out the hyperfine field of that order, which would split it.", "The remaining notes are on the crystal's structure and ground state.", "r²SCAN leaves the 4f electron of trivalent Ce at the Fermi level, which can make an insulator a metal. A partly filled 4f shell has several states in r²SCAN, and a calculation can end in one that is up to 0.1 eV per atom above the lowest.", "r²SCAN can give a metal moments that are too large, or that the real one lacks, and can choose the wrong order."], "caution": "Some of these results are doubtful; see the notes after them.", "values": {"sites": {"La1": {"Vzz_1e21_V_per_m2": -5.43, "asymmetry": 0.86, "isotope": "139La", "quadrupole_coupling_size_MHz": 27.0, "highest_NQR_line_MHz": 5.33}, "La2": {"Vzz_1e21_V_per_m2": 8.45, "asymmetry": 0.7, "isotope": "139La", "quadrupole_coupling_size_MHz": 42.1, "highest_NQR_line_MHz": 8.55}, "Ce": {"Vzz_1e21_V_per_m2": null}, "N1": {"Vzz_1e21_V_per_m2": 0.94, "asymmetry": 0.5, "Vzz_axis": "towards a neighbouring Ce", "isotope": "14N", "quadrupole_coupling_size_MHz": 0.466, "highest_NQR_line_MHz": 0.408}, "N2": {"Vzz_1e21_V_per_m2": -0.31, "asymmetry": 0.18, "Vzz_axis": "at 84° to its shortest bond (to Ce)", "isotope": "14N", "quadrupole_coupling_size_MHz": 0.153, "highest_NQR_line_MHz": 0.122}}}, "structure": {"cell": {"a": 6.405, "b": 11.081, "c": 6.379, "beta": 109.43}, "sites": [["La", "4e", 0, 0.2485, 0.25], ["La", "4e", 0, 0.584, 0.25], ["Ce", "4e", 0, 0.9189, 0.25], ["N", "4c", 0.25, 0.25, 0], ["N", "8f", 0.2294, 0.0767, 0.499]], "relaxed_in": "r²SCAN", "starting_structure": "a calculated one from the Alexandria database"}, "ground_state": {"method": "r²SCAN", "program": "dft", "energy_above_hull_meV_per_atom": 4, "magnetic_order": "antiferromagnetic", "kind_of_order_is_decided_in_this_method": false}, "notes_on_the_results": {"notes": ["In 10²¹ V/m², Vzz comes out as −5.17 (asymmetry 0.33) at Ce. That isn't given as a value, since the f shell may be partly filled, and this calculation can't be relied on for which of its orbitals are filled.", "By Löwdin's projections, N1's p orbital along the axis of Vzz holds 1.36 electrons, and the two across it 1.39 each on average; N2's p orbital along the axis of Vzz holds 1.38 electrons, and the two across it 1.37 each on average. These counts move charge from anions to cations, so they compare only between sites with like neighbours, and to about 0.03 electron. In our tests an imbalance of under 0.2 electron followed the gradient poorly.", "At La1 and La2, a coarser mesh of k-points may change the gradient by up to a quarter, or by 0.04 × 10²¹ V/m² where it is small.", "Where the asymmetry is near 1, Vzz's sign and axis say little.", "The remaining notes are on the crystal's structure and ground state.", "The magnetic order is undecided, since the lowest states are too close to rank with confidence."]}, "run_times": {"this_property": ["r²SCAN single point with electric field gradients, 2 runs (24 atoms, spin-polarised): 1.7 min (240 k-points) and 2.7 min (432 k-points) on 16 vCPUs (AMD EPYC).", "r²SCAN single point (24 atoms, 240 k-points, spin-polarised): 2.0 min on 16 vCPUs (AMD EPYC).", "Together these used 1.7 vCPU-hours."]}}